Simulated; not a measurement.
{"what": "Modifying a surface, as before an etch: OH replaced by Br, on hydroxylated bixbyite Y₂O₃(111), with 3.1 bridging OH per nm²", "coverage": "2 exchanges in the cell, which is 1.0 per nm², or 2 for each (1×1) cell of the unreconstructed face", "series": "The coverage changes, through 1, 2, 4 and 6 in the cell.", "method": "Plane-wave PAW DFT in our DFT code, with a smooth cutoff centred on 570 eV, a Γ-centred 2×2 mesh, a dipole correction, and Gaussian smearing of 0.02 eV, extrapolated to zero. Slabs and gases were relaxed in r²SCAN+rVV10. RPBE, rev-vdW-DF2 and HSE06 are single points on the r²SCAN+rVV10 structures and lattice, and of those only rev-vdW-DF2 has dispersion. The cell keeps the untreated lattice, so a modified layer can be strained. Energies have no zero-point, thermal or spin–orbit terms, and none is a barrier. Each slab's energy had a search for lower electronic states, spin-polarised ones included (a lighter one in HSE06). Each gas is the lowest of a few shapes, in each functional's own lowest spin, which needn't be the measured ground state.", "starting_surface": "Y₄₈H₁₂O₇₈, over 194.0 Å². The slab was cut from the bulk crystal, with 3 trilayers, of which the lowest is held. Water was split on it, at places that were sought with the learned potential PET-MAD and ranked in r²SCAN+rVV10. Its back has the same ending, which is held too.", "search": "Basin hopping with short anneals, on the learned potentials PET-MAD-XS and PET-MAD-S (1.6), which have no spin, tried 6,526 structures, with the added atoms on the surface, in its bonds and beneath it. The lowest structures with other added elements were also tried here, first on a learned potential. The surface's own atoms could move, but none was added or lost beyond the exchange, which fixes only the net composition. A structure didn't count if a molecule had come off (but for a hydride that hydrogen bonds hold), if two like added atoms had bonded, if one lay among the held atoms, or if it stood over 6 Å above the starting top. DFT calculated 16 of them and relaxed 12, with PET-MAD-S choosing the optimiser's steps. The lowest in this cell needn't be the real surface's form, nor one that it can reach.", "known_errors": "This surface's values haven't been checked against measurements. On elemental metals, r²SCAN+rVV10 overbound 14 measured adatoms by a mean 12% of their bonds (0.41 eV), and RPBE erred by 5%. Against nine measured enthalpies of reactions among main-group gases, the bare electronic energies were off by a mean 2% (0.16 eV) in r²SCAN+rVV10, 8% in RPBE, 5% in rev-vdW-DF2 and 2% in HSE06. Against four of tungsten's fluorides, which also lack spin–orbit coupling, r²SCAN+rVV10 overbound by a mean 7% (0.9 eV). Removal energies haven't been checked against measurements, and aren't etch rates. They can jump by several eV between coverages, with how well the hole heals. Of about 1,600 whose remaining atoms another calculation also reached, a fifth were over 10% lower with the rest in its lowest known form. RPBE's removal energies can be far below the others'. In one test each on Si, TiN and HfO₂, relaxing the slabs in RPBE at its own volume raised them by 1, 5 and 19% (up to 0.65 eV), which closed under a fifth of that difference. A second search, twice as hard and from another seed, ended over 0.05 eV a cell above or below the first in 3 of 78 plain overlayers, and in 33 of 76 rebuilt layers. Those 33 differed by a median 3% of the mean reaction energy (0.04 eV), and four by over 10%. On the same structures and one k-point, VASP differed from our DFT code by a mean 0.7% in both 173 reaction energies (0.01 eV) and 100 removal energies (0.03 eV).", "lowest_structure_in_r²SCAN+rVV10": "The added atoms lie on the surface, and break none of its back bonds.", "reaction_energies_eV (negative is downhill)": [{"reaction": "OH(surface) + HBr(g) → Br(surface) + H₂O(g)", "mean_from_the_starting_surface": {"r²SCAN+rVV10": -1.22, "RPBE": -0.99, "rev-vdW-DF2": -1.08, "HSE06": -1.21}, "methods_on_its_sign": "they agree", "mean_from_1_to_2_in_the_cell": {"r²SCAN+rVV10": -1.2, "RPBE": -0.97, "rev-vdW-DF2": -1.06, "HSE06": -1.19}}, {"reaction": "OH(surface) + 1/2 Br₂(g) → Br(surface) + 1/2 O₂(g) + 1/2 H₂(g)", "mean_from_the_starting_surface": {"r²SCAN+rVV10": 0.74, "RPBE": 0.89, "rev-vdW-DF2": 0.9, "HSE06": 0.86}, "methods_on_its_sign": "they agree"}], "the_modified_layer": {"about": "All in r²SCAN+rVV10, as means over each group. For the surface's own atoms, two numbers are the values before and after the modification. Bonds are judged by distance. A back bond joins two of the starting surface's atoms, other than H and terminal groups, and counts as broken once it's 25% longer or another atom has gone into it. ICOHP (more negative for a stronger covalent bond, and not a bond energy) and the bond order ICOBI come from our DFT code's own, still provisional projection, and compare only between bonds of the same elements. Bader's charges are left out where their basins are in doubt. Löwdin's depend on the projection, and show only trends. An H on an anion can lie near enough to Y to count as bonded to it, here and in the removals, which is only a contact.", "added_atoms": [{"atoms": "2 Br, bonded to 3 Y", "height_over_those_Å": 2.08, "Bader_charge_e": -0.8, "Löwdin_charge_e": -0.41, "Br–Y": {"length_Å": 3.087, "range_Å": [2.97, 3.2], "ICOHP_eV": -1.86, "ICOBI": 0.3}}], "lowest_and_highest_added_atom_over_the_starting_top_Å": [-0.21, -0.21], "mean_distance_to_the_nearest_like_added_atom_Å": {"Br": 6.56}, "the_surface's_atoms": [{"atoms": "6 Y, bonded to 1 Br of the added atoms", "rise_Å": -0.02, "Bader_charge_e": [2.23, 2.21], "change_of_Löwdin_charge_e": -0.06, "back_bonds_an_atom": {"before": 6.0, "kept": 5.0, "lost_in_the_exchange": 1.0}, "kept_back_bonds": {"to": "O", "length_Å": [2.276, 2.264], "ICOHP_eV": [-3.66, -3.74], "ICOBI": [0.492, 0.503]}}], "broken_back_bonds_in_the_cell": 0}, "levels_eV": {"about": "The edges are the highest filled and lowest empty levels on the mesh, from the vacuum over the top face. The whole slab's are often states of its untreated back, so the upper half's take only levels with a third or more of their weight above about the starting slab's middle, and can jump by 1 eV or more as a level crosses that share. They are a thin slab's, which may be surface states, and aren't the bulk's ionisation energy or electron affinity.", "edges": {"r²SCAN+rVV10": {"before": {"whole_slab": [-5.11, -1.26], "upper_half": [-5.11, -1.26]}, "after": {"whole_slab": [-5.89, -1.97], "upper_half": [-5.89, -1.61]}}, "HSE06": {"before": {"whole_slab": [-5.78, -1.14], "upper_half": [-5.78, -1.14]}, "after": {"whole_slab": [-6.58, -1.87], "upper_half": [-6.58, -1.46]}}}, "rise_of_the_vacuum_level_over_the_held_atoms'_potential": {"r²SCAN+rVV10": 0.78, "RPBE": 0.76, "rev-vdW-DF2": 0.75, "HSE06": 0.8}}, "other_structures": {"others_that_r²SCAN+rVV10_relaxed_to_within_0.01_to_0.2_eV_a_cell": 2, "some_with_other_sites_or_bonds (which needn't be the next lowest)": [{"r²SCAN+rVV10_energy_above_this_one_eV_a_cell": 0.41, "added_atoms": "2 Br bonded to 3 Y. Broken bonds of the surface's own: 2. New ones: 2."}]}, "structure": {"about": "Relaxed in r²SCAN+rVV10, in Cartesian Å, and without its 89 deepest atoms.", "cell": [[14.966, 0.0, 0.0], [-7.483, 12.961, 0.0], [0.0, 0.0, 30.0]], "added": ["Br -3.78 8.82 12.44", "Br 2.05 11.83 12.44"], "others": ["H 1.78 5.35 12.63", "H -0.27 2.05 12.49", "H -5.55 12.06 12.48", "H 5.75 11.73 12.48", "O 1.87 5.22 11.68", "O -0.05 2.04 11.55", "O -5.72 11.99 11.54", "O 5.76 11.91 11.53", "O 3.80 1.97 11.08", "O 11.38 2.33 11.04", "O 7.25 8.67 11.04", "O 5.71 5.50 10.92", "O 9.39 5.23 10.90", "O 7.33 2.21 10.89", "O -2.04 5.17 10.86", "O 4.02 8.55 10.83", "O -1.97 12.17 10.82", "Y 1.95 3.09 10.57", "Y 7.64 6.57 10.56", "Y 9.35 3.03 10.55", "Y 5.44 3.34 10.54", "Y 9.11 9.77 10.53", "Y 11.39 0.18 10.53", "Y 3.66 6.42 10.42", "Y -3.73 6.49 10.41", "Y 0.01 12.96 10.40", "Y 0.01 0.01 10.30", "Y -3.89 12.90 10.21", "Y 5.60 9.86 10.21", "Y -1.73 3.16 10.19", "Y -0.20 6.24 10.16", "Y -1.93 10.04 10.15", "Y 2.17 9.61 10.14", "O -1.87 7.81 9.86", "O 0.22 10.68 9.86", "O 1.64 7.45 9.84", "O 9.52 7.84 9.64", "O 9.52 0.79 9.63", "O 3.43 4.29 9.58", "O -4.04 10.63 9.54", "O 3.74 11.14 9.54", "O 0.29 4.13 9.52", "O 1.64 1.11 9.34", "O 7.61 11.00 9.33", "O 13.20 0.87 9.33"]}, "run_times": ["r²SCAN+rVV10 relaxation of the starting surface in our DFT code, with other functionals' single points (138 atoms): 993 s on 16 vCPUs (AMD EPYC).", "r²SCAN+rVV10 relaxations of a gas in our DFT code, with other functionals' single points, 5 runs (2 to 3 atoms): 29 to 800 s each on 8 vCPUs (AMD EPYC).", "relaxations with the treatment undone, on the learned potential PET-MAD-S (1.6): 118 s on 16 vCPUs (Intel Xeon).", "HSE06 single points in our DFT code, from r²SCAN+rVV10's states, 2 runs (136 to 138 atoms): 3,491 to 5,564 s each on 32 vCPUs (Intel Xeon).", "basin hopping on the learned potentials PET-MAD-XS and PET-MAD-S (1.6), 2 runs (136 atoms): 1,480 to 2,460 s each on 16 vCPUs (AMD EPYC).", "r²SCAN+rVV10 relaxations of a coverage's candidates in our DFT code, with other functionals' single points (136 atoms): 6,408 s on 16 vCPUs (AMD EPYC 9755).", "relaxations with a learned potential, and not DFT (136 atoms): 2 s on one shared H100.", "a look for atoms to remove, on the learned potential PET-MAD-S (1.6): 2 s on 16 vCPUs (Intel Xeon)."]}